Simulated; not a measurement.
{"formula": "Y4Pd2Zn", "space_group": "R-3m", "property": "optical response and colour of a metal", "method": {"name": "r²SCAN", "program": "dft", "known_error": "In our tests on 21 metals, its reflectance near 633 nm missed the measured one by 4 percentage points in the median, but by 19 to 28 in copper, TiN and AuAl₂, and in an earlier test by 38 in VN."}, "notes": ["The spectrum is that of independent particles, without local fields or spin–orbit coupling. The free electrons' damping isn't calculated, but taken as 0.1 eV. The transitions between bands are smeared by 0.1 eV, and their lifetimes, which would smooth peaks and dips, are left out.", "A reflectance is a flat surface's at normal incidence, and the colour is that of its mirror reflection in daylight. They and ε are means over polarisations. The film is free-standing and has that mean ε, and the sunlight is AM1.5G. The sphere is far smaller than the wavelength, and a value for a range is a mean over photon energy. The dip is the lowest clear local minimum from 390 to 750 nm, and its place is only rough.", "The lowest plasmon is taken as the first energy at which ε₁ rises through zero with an ε₂ under 2, or under 5 if that zero is sharp. The strongest peak of energy loss can lie far higher. Over 8 eV ε₁ often grazes zero, so the plasmon can be many eV wide, and another zero could have counted. Its energy hasn't been tested against measurement."], "values": {"unscreened_plasma_energy_of_free_electrons_eV": 3.38, "polarisation_of_plasmon_and_onset": "none, as they are those of the mean ε", "lowest_plasmon_eV": 11.39, "interband_onset_eV": null, "reflectance_percent": {"450 nm": 32, "550 nm": 49, "633 nm": 53, "650 nm": 56}, "permittivity_at_633_nm": {"ε1": -4.1, "ε2": 7.9}, "dip_in_reflectance": {"wavelength_nm": 400, "reflectance_percent": 24}, "interband_ε2": {"0.5 eV": 89, "0.75 eV": 68, "1 eV": 36, "1.25 eV": 21, "1.5 eV": 12, "2 eV": 7.9, "3 eV": 4.9, "5 eV": 6.7}, "plasmonic_quality_−ε1/ε2_at_633_nm": 0.52, "colour_CIELAB": {"L*": 75, "a*": -2, "b*": 19, "C*": 19}, "sunlight_absorbed_by_an_opaque_piece_percent": 40, "daylight_through_a_10_nm_film_percent": 48, "width_of_hyperbolic_range_eV": 0.0, "absorption_of_a_small_sphere_in_water_um2_per_um3": {"400 to 700 nm": 32, "700 to 1350 nm": 6.5}, "mean_interband_ε2_from_800_to_2500_nm": 42}, "structure": {"cell": {"a": 4.944, "c": 24.101}, "sites": [["Y", "6c", 0, 0, 0.1266], ["Y", "6c", 0, 0, 0.3774], ["Pd", "6c", 0, 0, 0.2503], ["Zn", "3a", 0, 0, 0]], "relaxed_in": "r²SCAN", "starting_structure": "a calculated one from the Alexandria database"}, "ground_state": {"method": "r²SCAN", "program": "dft", "energy_above_hull_meV_per_atom": 73, "magnetic_order": "none"}, "notes_on_the_results": {"notes": ["The free electrons' plasma energy is 3.38 eV (3.3 across c and 3.5 along c). The mean ε₁ first rises through zero at 2.68 eV, but with an ε₂ of 5.7 that is too damped to count as a plasmon. The lowest zero that is sharp, or has little loss, is the plasmon at 11.39 eV.", "Up to 8 eV, the mean ε₂ of the transitions between bands has local peaks of 11 at 4.3 eV and 7.9 at 5.5 eV. It is already over 1 at 0.3 eV, the lowest energy that is looked at, so no onset is given. A clear window, in which it stays under 1 just above the plasmon, is looked for only where the plasmon lies under 5 eV.", "At 633 nm, depending on the polarisation, it reflects 51% across c and 57% along c, a contrast of 6 points.", "Between 0.5 and 5 eV, a small sphere of it in water absorbs with its most prominent peak at 2.47 eV, where its cross-section for each volume is 40 μm² per μm³ and ε is −1.8 + 6.0i for the polarisation that absorbs most. By 5 eV that cross-section has risen further, to 71. The sphere's plasmon needs ε₁ near −3.5 and a small ε₂.", "From 0.42 eV to 0.64 eV, ε₁ is negative for one polarisation and positive for another, and that is the widest of several such stretches. But to count as hyperbolic it has to be larger in size than ε₂ in both, and no such range is 0.05 eV wide. Within that stretch it comes nearest at 0.47 eV, where ε is −20 + 108i across c and 3.2 + 87i along c."]}, "run_times": {"this_property": ["r²SCAN single point with independent-particle optics (7 atoms, 392 k-points, 125 bands, k·p interpolation between the k-points): 90 s on 4 vCPUs (Intel Xeon)."]}}